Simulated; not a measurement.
{"step": "C6H6* + O* → cyclo[CCHCHCHCHCH]* + OH*", "abbreviations": {"C6H6": "benzene, C6H6"}, "face": "Ru(10-15)", "about": "Part of a network of reactions for the thermal atomic layer deposition of Ru on itself. The slab was cut from the crystal at rev-vdW-DF2's lattice (a = 2.711, c = 4.276 Å), and is 7.2 Å thick, with its lowest 50% of atoms held. It has narrow (0001) terraces, between steps of both close-packed sorts. In rev-vdW-DF2's tests of this slab with Cl, CO and an adatom, a finer k-mesh than the energies' moved an energy of adsorption by up to 0.01 eV (0.6%), a wider cell (where the site was the same) by 0.01 eV (0.6%), and more held layers by 0.13 eV (7.0%), where the percentages are of those energies' mean size.", "method": "Plane-wave PAW DFT in our DFT code. rev-vdW-DF2 made the structures and vibrations, from starts that learned potentials proposed, and r²SCAN+rVV10, optB88-vdW and RPBE are single points on those structures. optB88-vdW is close kin to rev-vdW-DF2, so their agreement shows little, and RPBE has no dispersion, so it binds large fragments too weakly. A star marks what is adsorbed. Each fragment is alone in its cell on a clean face, where a film that grows is crowded and rough. Energies are electronic, with no zero-point energy unless they say so. The slab is Ru80, with its lowest 40 atoms held, in a cell of 1.35 nm² by 22.5 Å, with a dipole correction. Its k-mesh is 2×2 shifted for structures and 3×3 for energies, which are extrapolated from a Gaussian smearing of 0.2 eV. Each energy had a search for lower electronic states. rev-vdW-DF2's also tested for a magnet, and the other methods have spin only where it found one. Wavenumbers are with the slab held still, so by the reduced mass the stretch of a bond to one of its atoms is too low, by up to about half where that atom is much the lighter. Reactants and products are each at their lowest found, and apart, from runs that aren't among those timed here. Atoms count as bonded within 1.22 times the sum of their covalent radii plus 0.1 Å, and hollows of different stacking aren't told apart.", "search": "The learned potential PET-MAD began 18 scans and 40 guesses with the bonds half made, and refined the lowest, which it also tried at 24 other places. Another learned potential climbed from 32 copies of the lowest tops. DFT tried 3 of the lowest paths, and a lower one may exist. Moves between sites and conformers are taken to be faster than the step. One calculator jumped between all these structures, which is the likely cause of any warning on its trajectory's energy.", "known_errors": ["Against 15 barriers of small molecules on Ru, Rh, Ir and NiAl, derived from measurements (three are those of functionals that match molecular beams, one of them RPBE), the mean absolute error was 0.41 eV (46% of the mean size) in rev-vdW-DF2, 0.50 (55%) in r²SCAN+rVV10, 0.35 (39%) in optB88-vdW and 0.16 (18%) in RPBE. On average rev-vdW-DF2 put the 7 from the gas 0.56 eV (77%) too low, the 5 splittings on the surface 0.29 eV (31%) too low and the 3 recombinations 0.28 eV (22%) too high. In rev-vdW-DF2, 29 differences between them of over 0.2 eV (0.87 on average) were 58% off, and 86% had the right sign. So rev-vdW-DF2 missed our pass mark (0.2 eV and 25%, with differences under 50% off and 85% right in sign). RPBE met it. Trends between faces are barely tested. No measured case had a halogen, a precursor or a large ligand, or was on Mo or a silicide.", "A random 162 steps were searched again on PET-MAD alone, about three times as hard and from another seed. In rev-vdW-DF2 its top was over 0.1 eV lower (about 14% of a typical barrier) in 24, and that much higher in 11. Only 10 of the lower ones were converged saddles that lead to the products, and those were at most 0.5 eV lower.", "As a test of the program alone, VASP made r²SCAN+rVV10 single points on the same structures for 1099 steps of smaller fragments without spin. Its barriers differed from our DFT code's by a mean 0.004 eV (0.6% of their mean size), and by at most 0.03."], "outcome": "The top is a saddle that was converged on DFT's forces, with a negative curvature along its mode. DFT relaxations from its two sides gave the structures before and after it. Those could stop at 0.05 eV/Å, so either may be a shelf and no true minimum.", "top_above_the_reactants_eV": {"rev-vdW-DF2": 1.42, "r²SCAN+rVV10": 1.46, "optB88-vdW": 1.53, "RPBE": 1.69, "range": "0.27 eV, 18% of their mean size (0.11 eV without RPBE)"}, "reaction_energy_eV": {"rev-vdW-DF2": 0.14, "r²SCAN+rVV10": 0.04, "optB88-vdW": 0.24, "RPBE": 0.36, "range": "0.32 eV, 164% of their mean size (0.20 eV without RPBE)", "signs": "agree"}, "rates": {"about": "By transition-state theory, at kT/h over the highest in free energy of the top and the two sides, with no tunnelling, diffusion or count of equivalent paths. Where two fragments meet, a constant is per site, and is to be multiplied by both coverages. The adsorbate's atoms vibrate harmonically on a rigid slab, with imaginary modes and those under 50 cm⁻¹ raised to that, which understates the entropy of what is loosely bound.", "°C": [200, 300, 400], "forward": {"rev-vdW-DF2_zero_point_change_to_the_top_eV": -0.18, "rev-vdW-DF2_prefactor_over_the_top_at_300_°C_per_s": "2.5e+12", "log10_rate_constant_per_s": {"rev-vdW-DF2": [-0.8, 1.6, 3.2], "r²SCAN+rVV10": [-1.2, 1.2, 2.9], "optB88-vdW": [-2.1, 0.5, 2.3], "RPBE": [-3.7, -0.9, 1.1], "range": [2.9, 2.5, 2.1], "range_without_RPBE": [1.3, 1.1, 0.9]}}, "backward": {"rev-vdW-DF2_zero_point_change_to_the_top_eV": -0.13, "rev-vdW-DF2_prefactor_over_the_top_at_300_°C_per_s": "3.8e+12", "log10_rate_constant_per_s": {"rev-vdW-DF2": [0.4, 2.5, 4.0], "r²SCAN+rVV10": [-1.1, 1.3, 3.0], "optB88-vdW": [0.2, 2.4, 3.9], "RPBE": [-0.2, 2.0, 3.6], "range": [1.5, 1.2, 1.0], "range_without_RPBE": [1.5, 1.2, 1.0]}}}, "in_rev-vdW-DF2": {"apart": {"C6H6*": "C to 1 Ru (×5)", "O*": "O to 2 Ru", "cyclo[CCHCHCHCHCH]*": "C to 3 Ru; C to 1 Ru (×4); C to 2 Ru", "OH*": "O to 2 Ru"}, "along_the_path": {"before": {"eV_against_the_top_on_the_structures_mesh": -1.13, "parting_C1–H2_Å": 1.09, "forming_H2–O13_Å": 2.47, "bonded": "C to 1 Ru (×5); C to 2 Ru; O to 2 Ru"}, "top": {"eV_against_the_top_on_the_structures_mesh": 0.0, "parting_C1–H2_Å": 1.46, "forming_H2–O13_Å": 1.17, "bonded": "C to 2 Ru; C to 1 Ru (×5); O to 2 Ru"}, "after": {"eV_against_the_top_on_the_structures_mesh": -0.46, "parting_C1–H2_Å": 2.8, "forming_H2–O13_Å": 0.98, "bonded": "C to 3 Ru; C to 1 Ru (×5); O to 2 Ru"}}, "at_the_top": {"bonds_to_the_slab_Å": {"C1–Ru(s)": [2.34, 2.37], "C3–Ru(s)": [2.16], "C5–Ru(s)": [2.46], "C7–Ru(s)": [2.16], "C9–Ru(s)": [2.54], "C11–Ru(s)": [2.12], "O13–Ru(s)": [2.02, 2.04]}, "own_bonds_Å": {"C1–C3": 1.47, "C3–C5": 1.43, "C5–C7": 1.45, "C7–C9": 1.44, "C1–C11": 1.46, "C9–C11": 1.45, "H2–O13": 1.17}, "bader_charge_e": -1.17, "bader_charges_e": {"C1": -0.33, "C3": -0.11, "C5": -0.11, "C7": -0.12, "C9": -0.12, "C11": -0.12, "O13": -0.96}, "work_function_eV": {"clean": 4.87, "with_it": 4.5}, "d_band_centre_of_the_bonded_atoms_when_clean_eV": -1.44, "largest_move_of_a_slab_atom_Å": 0.11, "wavenumbers_cm-1": "1177i 82 117 153 228 252 265 277 442 491 506 526 550 579 643 733 759 791 816 836 870 919 944 951 1070 1083 1099 1179 1269 1282 1323 1339 1379 1389 2975 3007 3029 3032 3049", "structure_Å": "C1 0.00 0.00 0.81; H2 1.28 0.66 1.06; C3 -0.30 -1.38 1.21; H4 0.54 -2.06 1.38; C5 -1.59 -1.73 1.71; H6 -1.73 -2.72 2.16; C7 -2.59 -0.71 1.99; H8 -3.40 -0.96 2.67; C9 -2.24 0.66 1.77; H10 -2.82 1.43 2.31; C11 -0.93 1.03 1.27; H12 -0.55 2.03 1.51; O13 2.30 1.20 1.24; Ru(s) 0.89 -0.20 -1.38; Ru(s) -1.46 0.92 -0.78; Ru(s) -1.16 -1.84 -0.72; Ru(s) -3.49 -0.69 0.03; Ru(s) 2.87 2.66 -0.08; Ru(s) 3.26 0.05 -0.11"}}, "run_times": ["a search for a fragment's poses with the learned potential PET-MAD (92 atoms): 606 s on 16 vCPUs (AMD EPYC).", "a search for a step's saddles with the learned potential PET-MAD (93 atoms): 1,690 s on 16 vCPUs (Intel Xeon).", "rev-vdW-DF2 search for a saddle and its ends in our DFT code, with the learned potential PET-MAD choosing the steps, 2 runs (93 atoms): 480 to 881 s each on 16 vCPUs (AMD EPYC).", "rev-vdW-DF2 relaxation of a slab in our DFT code (80 atoms): 45 s on 16 vCPUs (AMD EPYC).", "rev-vdW-DF2 single point on a slab in our DFT code, with a search for lower electronic states, 3 runs (80 to 93 atoms): 29 to 409 s each on 16 vCPUs (AMD EPYC).", "r²SCAN+rVV10 single point on a slab in our DFT code, with a search for lower electronic states, 2 runs (80 to 93 atoms): 156 to 583 s each on 16 vCPUs (AMD EPYC, Intel Xeon).", "optB88-vdW single point on a slab in our DFT code, with a search for lower electronic states, 2 runs (80 to 93 atoms): 54 to 145 s each on 16 vCPUs (AMD EPYC, Intel Xeon).", "RPBE single point on a slab in our DFT code, with a search for lower electronic states, 2 runs (80 to 93 atoms): 37 to 73 s each on 16 vCPUs (AMD EPYC, Intel Xeon).", "searches for saddles and their ends with a learned potential, and not DFT (93 atoms): 28 s on one shared H100.", "rev-vdW-DF2 force constants of an adsorbate by finite differences in our DFT code, 3 runs (93 atoms): 569 to 1,560 s each on 16 vCPUs (AMD EPYC, Intel Xeon)."]}